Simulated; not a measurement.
{"formula": "Sr5MnN5", "space_group": "C2/m", "property": "refractive index and optical absorption", "method": {"name": "r²SCAN by independent particles, moved to HSE06's gap, without excitons, local fields, phonons or spin–orbit coupling", "program": "dft"}, "notes": ["HSE06 can hold up moments and open a false gap in a compound that is really a metal, as many with one d electron or a mixed valence are.", "The remaining notes are on the crystal's structure and ground state.", "r²SCAN can choose the wrong magnetic order, or give one to a crystal that really has none."], "caution": "Some of these results are doubtful; see the notes after them.", "values": {"refractive_index_at_589_nm": null, "onset_of_direct_absorption_at_1_per_μm_eV": null}, "structure": {"cell": {"a": 9.985, "b": 11.165, "c": 8.908, "beta": 110.56}, "sites": [["Sr", "4i", 0.0741, 0, 0.1986], ["Sr", "4i", 0.3354, 0, 0.0101], ["Sr", "4i", 0.3892, 0, 0.6135], ["Sr", "8j", 0.1733, 0.2685, 0.7584], ["Mn", "4g", 0, 0.2432, 0], ["N", "4i", 0.3432, 0, 0.3152], ["N", "8j", 0.0659, 0.3322, 0.169], ["N", "8j", 0.1326, 0.1487, 0.9868]], "relaxed_in": "r²SCAN", "starting_structure": "a guess, made by putting other elements into another crystal's structure, and relaxing or resizing it with learned potentials"}, "ground_state": {"method": "r²SCAN", "program": "dft", "energy_above_hull_meV_per_atom": 0, "magnetic_order": "antiferromagnetic"}, "notes_on_the_results": {"notes": ["The unshifted direct gap is under 0.15 eV. The dipoles grow as one over that gap, and a shift doesn't shrink them, so the absorption near the edge can be far too high. So none of the figures in these notes is given as a value.", "Optical spectrum by independent particles, in the DFT code with r²SCAN, without excitons, local fields, phonons or spin–orbit coupling. Every transition is moved up by 0.45 eV, which makes the least direct gap 0.55 eV, as in HSE06. That is also its band gap, to within 0.02 eV.", "The transition across r²SCAN's least direct gap is weak: its Kane energy 2|p|²/m is 0.07 eV, as a mean over polarisations. No transition at that point up to 3.0 eV higher has a mean Kane energy of 1 eV. But absorption is strong just above that gap, from transitions at other k-points, so this one doesn't describe the edge, which is given no Kane energy.", "Averaged over polarisations, absorption reaches 1 per μm (10⁴ cm⁻¹) at 0.55 eV, which is 0.01 eV above the band gap of 0.54 eV, and 10 per μm at 0.55 eV. At 589 nm (2.10 eV) it is 26 per μm.", "Some polarisation reaches 1 per μm at 0.55 eV, and at 0.78 eV all of them do, a spread of 0.23 eV. The first polarisation lies along a and the last nearly perpendicular to the ab plane, 89° apart.", "Up to 8 eV, the mean ε₂ has peaks of 19 at 0.6 eV, 5.9 at 2.0 eV, 4.7 at 3.6 eV and 4.8 at 6.3 eV.", "With the ions held, the mean permittivity is 16.23 in the static limit, for a long-wave index of 4.03 and a birefringence of 1.124. At 589 nm the mean refractive index is 2.18 (1.78 at 32° from a, 2.28 along b and 2.49 at 11° from c), with a birefringence of 0.705. That photon's energy lies above the direct gap, so the index there is the real part of a complex one, and can change fast with the wavelength. The mean index doesn't rise from 656 nm to 486, where it is 2.69 and 2.30, so it has no Abbe number.", "Sunlight (AM1.5G) offers 65.3 mA/cm² above the band gap of 0.54 eV, of which a film 500 nm thick on a mirror, with no reflection at its front, absorbs 65.0. With only the radiative loss of a perfect absorber with that gap, the film's efficiency would be 16.7%.", "The shift exceeds the gap that it corrects, so the strength of the absorption near the edge is uncertain. In a magnet one shift for all transitions is crude, and those within an ion's own shell, which colour many such crystals, are missing.", "The remaining notes are on the crystal's structure and ground state.", "Calculated moments can open a gap as narrow as this crystal's in one that is really a metal, as r²SCAN's do in TaSe₂, though a real gap may also be wider."], "on_the_method": {"known_error": "Our tests don't cover a spectrum that fails its checks."}}, "run_times": {"this_property": ["HSE06 single point with band energies, 2 runs (44 atoms, 9 k-points, spin-polarised): 3.0 min (bands at 9 k-points) and 3.8 min (bands at 7 k-points) on 32 vCPUs (AMD EPYC).", "PBEsol+U single point, 4 runs (44 atoms, 4 k-points, spin-polarised): 27 to 77 s each on 4 vCPUs (AMD EPYC), summing to 3.1 min.", "PBEsol+U search for the lowest filling of the orbitals (44 atoms, 4 k-points, spin-polarised, light settings): 3.8 min on 4 vCPUs (AMD EPYC).", "HSE06 single point with band energies (44 atoms, 9 k-points, bands at 9 k-points, spin-polarised): 31 min on 32 vCPUs (AMD EPYC).", "r²SCAN single point with independent-particle optics (44 atoms, 100 k-points, 295 empty bands, spin-polarised): 4.0 h on 32 vCPUs (AMD EPYC).", "r²SCAN single point with independent-particle optics (44 atoms, 100 k-points, 1 k-point for the optics, 173 empty bands, spin-polarised): 8.3 min on 16 vCPUs (AMD EPYC).", "Together these used 149 vCPU-hours."]}}